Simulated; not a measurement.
{"material": "Mo(110) on Pd-ended PdCoO₂(0001) (delafossite structure)", "family": "metal films on ceramics with which they would react", "design": {"metal": "Mo(110)", "substrate": "PdCoO2(0001):Pd"}, "interface": "Mo(110) on Pd-ended PdCoO₂(0001) (delafossite structure)", "metal_structure": "bcc", "model": "A clean film on a clean face, at 0 K. It is strained to a common cell with at least six of its atoms to a layer, and never to a smaller one or a multiple of that, even where the two lattices match, so it usually meets the face at many different sites. The work of adhesion is the work to part them, or twice the metal's surface energy if that is less. The contact angle follows from it by the Young–Dupré equation.", "method": "r²SCAN+rVV10 with PAW at 450 eV, in the DFT code. The learned potential PET-MAD searched for the face's reconstruction and the film's placing, and DFT relaxed the lowest that it found, with the ceramic's lower half held and the film's outer layers rigid. There is no dipole correction. Each material's crystal and surface energy, and an insulator's band edges, were calculated once beforehand, and aren't among this design's timed runs.", "check_against_measurements": {"summary": "This method failed its check. On 45 pairs that would react, changes in the work of adhesion were 1.3 J/m² from those of liquid drops, mostly read at second hand, where 0.45 was allowed and predicting none gives 0.94. Under half of the large changes had the right sign. The drops' works were divided by 0.78, for temperature. A real drop lies on the products of its reaction, while this film lies on the unreacted crystal. The angle was not scored, and the height and any barrier are unchecked.", "properties": {}}, "warnings": ["This face's ending names its highest atoms, or an ionic crystal's highest cation, which needn't make up its whole outer plane."], "caution": "Some of these results are doubtful; see the notes after them.", "work_of_adhesion_J_per_m2": 5.68, "work_to_part_J_per_m2": 5.68, "work_to_part_before_sides_relax_J_per_m2": 5.95, "work_to_part_by_PET_MAD_J_per_m2": 4.89, "given_back_as_sides_relax_J_per_m2": {"film": 0.14, "ceramic": 0.13}, "contact_angle_degrees": 47, "metal_surface_energy_J_per_m2": 3.37, "ceramic_surface_energy_mean_of_both_faces_J_per_m2": 2.5, "first_layer_above_highest_ceramic_atom_angstrom": 2.2, "first_layer_to_nearest_ceramic_atom": {"Mo–Pd": {"least_angstrom": 2.46, "mean_angstrom": 2.57, "film_atoms": 10, "film_atoms_near_the_least": 10, "near_means_within_angstrom": 0.35}, "Mo–O": {"least_angstrom": 4.45, "mean_angstrom": 4.52, "film_atoms": 10, "film_atoms_near_the_least": 10, "near_means_within_angstrom": 0.35}, "Mo–Co": {"least_angstrom": 5.31, "mean_angstrom": 5.43, "film_atoms": 10, "film_atoms_near_the_least": 10, "near_means_within_angstrom": 0.35}}, "in_the_top_angstrom_of_a_cell_of_the_bare_face": "1 Pd", "area_angstrom2": 68.6, "film_principal_strains": [0.0375, -0.0542], "angle_as_laid_between_film_shortest_in_plane_bond_and_face_shortest_repeat_degrees": 15.3, "k_mesh": [4, 3, 1], "crystals": ["PdCoO₂ is indexed in R-3m, with a = 2.814 Å, c = 17.721 Å, as DFT relaxed it. It started from the Materials Project's entry mp-18919, which PET-MAD relaxed first."], "structure_relaxed_by_PET_MAD": {"cell_angstrom": [[5.627, 4.873, 0.0], [-8.441, 4.873, 0.0], [0.0, 0.0, 29.849]], "elements": ["Pd", "Pd", "Pd", "Pd", "Pd", "Pd", "Pd", "Pd", "Pd", "Pd", "O", "O", "O", "O", "O", "O", "O", "O", "O", "O", "Co", "Co", "Co", "Co", "Co", "Co", "Co", "Co", "Co", "Co", "O", "O", "O", "O", "O", "O", "O", "O", "O", "O", "Pd", "Pd", "Pd", "Pd", "Pd", "Pd", "Pd", "Pd", "Pd", "Pd", "O", "O", "O", "O", "O", "O", "O", "O", "O", "O", "Co", "Co", "Co", "Co", "Co", "Co", "Co", "Co", "Co", "Co", "O", "O", "O", "O", "O", "O", "O", "O", "O", "O", "Mo", "Mo", "Mo", "Mo", "Mo", "Mo", "Mo", "Mo", "Mo", "Mo", "Mo", "Mo", "Mo", "Mo", "Mo", "Mo", "Mo", "Mo", "Mo", "Mo", "Mo", "Mo", "Mo", "Mo", "Mo", "Mo", "Mo", "Mo", "Mo", "Mo", "Mo", "Mo", "Mo", "Mo", "Mo", "Mo", "Mo", "Mo", "Mo", "Mo"], "positions_angstrom": [[-4.22, 4.025, 15.429], [-2.823, 6.525, 15.434], [2.821, 6.547, 15.39], [-1.314, 4.283, 15.413], [0.122, 6.542, 15.387], [-0.158, 1.759, 15.374], [1.572, 3.95, 15.371], [-1.54, 8.89, 15.39], [-5.726, 6.275, 15.41], [4.215, 4.012, 15.394], [-4.221, 4.06, 13.279], [-2.819, 6.501, 13.283], [2.815, 6.502, 13.26], [-1.402, 4.075, 13.273], [0.003, 6.501, 13.258], [-0.004, 1.628, 13.246], [1.41, 4.059, 13.244], [-1.419, 8.933, 13.26], [-5.637, 6.487, 13.271], [4.216, 4.06, 13.264], [-5.633, 4.869, 12.317], [-4.227, 7.306, 12.321], [1.405, 7.314, 12.312], [-2.818, 4.878, 12.324], [-1.413, 7.31, 12.317], [-1.41, 2.445, 12.31], [-0.001, 4.878, 12.309], [-2.82, 9.747, 12.309], [1.404, 2.434, 12.306], [2.812, 4.875, 12.307], [-5.632, 3.247, 11.355], [-4.224, 5.684, 11.36], [1.408, 5.69, 11.35], [-2.816, 3.259, 11.356], [-1.412, 5.688, 11.357], [-1.409, 0.819, 11.351], [-0.001, 3.253, 11.35], [-2.821, 8.118, 11.356], [-7.036, 5.68, 11.352], [2.816, 3.247, 11.353], [-5.627, 3.249, 9.357], [-4.221, 5.686, 9.357], [1.407, 5.686, 9.357], [-2.814, 3.249, 9.357], [-1.407, 5.686, 9.357], [-1.407, 0.812, 9.357], [0.0, 3.249, 9.357], [-2.814, 8.123, 9.357], [-7.034, 5.686, 9.357], [2.814, 3.249, 9.357], [0.006, 8.117, 7.378], [-4.215, 5.68, 7.378], [1.413, 5.68, 7.378], [-2.808, 3.243, 7.378], [-1.401, 5.68, 7.378], [4.226, 5.68, 7.378], [0.006, 3.243, 7.378], [-2.808, 8.117, 7.378], [-7.028, 5.68, 7.378], [2.82, 3.243, 7.378], [-4.214, 4.055, 6.389], [-2.807, 6.492, 6.389], [2.821, 6.492, 6.389], [-1.4, 4.055, 6.389], [0.007, 6.492, 6.389], [0.007, 1.618, 6.389], [1.414, 4.055, 6.389], [-1.4, 8.928, 6.389], [-5.62, 6.492, 6.389], [4.228, 4.055, 6.389], [-5.62, 4.867, 5.5], [-4.213, 7.304, 5.5], [1.414, 7.304, 5.5], [-2.807, 4.867, 5.5], [-1.4, 7.304, 5.5], [-1.4, 2.43, 5.5], [0.007, 4.867, 5.5], [-2.807, 9.74, 5.5], [1.414, 2.43, 5.5], [2.821, 4.867, 5.5], [-3.871, 15.937, 17.656], [-1.94, 14.088, 17.699], [0.163, 12.254, 17.635], [-6.332, 15.011, 17.646], [-4.388, 12.89, 17.633], [-2.285, 11.047, 17.692], [-8.792, 14.079, 17.656], [-6.934, 12.084, 17.632], [0.695, 15.01, 17.598], [-5.733, 17.936, 17.635], [-3.516, 17.446, 19.857], [-1.564, 15.502, 19.862], [0.42, 13.563, 19.873], [-6.059, 16.48, 19.864], [-4.117, 14.517, 19.856], [-2.111, 12.573, 19.842], [-8.544, 15.503, 19.855], [-6.6, 13.541, 19.862], [-4.64, 11.584, 19.871], [-2.656, 9.643, 19.863], [-3.798, 15.982, 22.126], [-1.828, 14.033, 22.126], [0.142, 12.083, 22.126], [-6.33, 15.007, 22.126], [-4.36, 13.058, 22.126], [-2.391, 11.109, 22.126], [-8.862, 14.033, 22.126], [-6.893, 12.083, 22.126], [0.704, 15.007, 22.126], [-5.767, 17.932, 22.126], [-3.516, 17.444, 24.349], [-1.547, 15.495, 24.349], [0.423, 13.545, 24.349], [-6.049, 16.469, 24.349], [-4.079, 14.52, 24.349], [-2.109, 12.571, 24.349], [-8.581, 15.495, 24.349], [-6.611, 13.545, 24.349], [-4.642, 11.596, 24.349], [-2.672, 9.646, 24.349]]}, "structure_relaxed_by_DFT": {"cell_angstrom": [[5.627, 4.873, 0.0], [-8.441, 4.873, 0.0], [0.0, 0.0, 29.849]], "elements": ["Pd", "Pd", "Pd", "Pd", "Pd", "Pd", "Pd", "Pd", "Pd", "Pd", "O", "O", "O", "O", "O", "O", "O", "O", "O", "O", "Co", "Co", "Co", "Co", "Co", "Co", "Co", "Co", "Co", "Co", "O", "O", "O", "O", "O", "O", "O", "O", "O", "O", "Pd", "Pd", "Pd", "Pd", "Pd", "Pd", "Pd", "Pd", "Pd", "Pd", "O", "O", "O", "O", "O", "O", "O", "O", "O", "O", "Co", "Co", "Co", "Co", "Co", "Co", "Co", "Co", "Co", "Co", "O", "O", "O", "O", "O", "O", "O", "O", "O", "O", "Mo", "Mo", "Mo", "Mo", "Mo", "Mo", "Mo", "Mo", "Mo", "Mo", "Mo", "Mo", "Mo", "Mo", "Mo", "Mo", "Mo", "Mo", "Mo", "Mo", "Mo", "Mo", "Mo", "Mo", "Mo", "Mo", "Mo", "Mo", "Mo", "Mo", "Mo", "Mo", "Mo", "Mo", "Mo", "Mo", "Mo", "Mo", "Mo", "Mo"], "positions_angstrom": [[-4.224, 4.04, 15.439], [-2.8, 6.504, 15.438], [2.815, 6.56, 15.397], [-1.267, 4.27, 15.423], [0.119, 6.553, 15.367], [-0.177, 1.737, 15.38], [1.589, 3.946, 15.382], [-1.538, 8.885, 15.371], [-5.751, 6.277, 15.42], [4.218, 3.981, 15.398], [-4.219, 4.065, 13.292], [-2.819, 6.502, 13.292], [2.815, 6.504, 13.269], [-1.4, 4.074, 13.287], [0.0, 6.502, 13.259], [0.0, 1.626, 13.258], [1.408, 4.062, 13.259], [-1.418, 8.933, 13.262], [-5.637, 6.494, 13.287], [4.217, 4.064, 13.271], [-5.628, 4.874, 12.315], [-4.226, 7.31, 12.321], [1.408, 7.316, 12.308], [-2.814, 4.877, 12.325], [-1.412, 7.311, 12.31], [-1.406, 2.442, 12.311], [-0.0, 4.877, 12.307], [-2.817, 9.749, 12.305], [1.406, 2.438, 12.307], [2.812, 4.877, 12.305], [-5.63, 3.252, 11.35], [-4.222, 5.686, 11.357], [1.406, 5.692, 11.346], [-2.814, 3.26, 11.353], [-1.413, 5.686, 11.352], [-1.409, 0.821, 11.347], [-0.001, 3.252, 11.347], [-2.822, 8.119, 11.351], [-7.033, 5.684, 11.348], [2.815, 3.249, 11.35], [-5.627, 3.249, 9.357], [-4.221, 5.686, 9.357], [1.407, 5.686, 9.357], [-2.814, 3.249, 9.357], [-1.407, 5.686, 9.357], [-1.407, 0.812, 9.357], [0.0, 3.249, 9.357], [-2.814, 8.123, 9.357], [-7.034, 5.686, 9.357], [2.814, 3.249, 9.357], [0.006, 8.117, 7.378], [-4.215, 5.68, 7.378], [1.413, 5.68, 7.378], [-2.808, 3.243, 7.378], [-1.401, 5.68, 7.378], [4.226, 5.68, 7.378], [0.006, 3.243, 7.378], [-2.808, 8.117, 7.378], [-7.028, 5.68, 7.378], [2.82, 3.243, 7.378], [-4.214, 4.055, 6.389], [-2.807, 6.492, 6.389], [2.821, 6.492, 6.389], [-1.4, 4.055, 6.389], [0.007, 6.492, 6.389], [0.007, 1.618, 6.389], [1.414, 4.055, 6.389], [-1.4, 8.928, 6.389], [-5.62, 6.492, 6.389], [4.228, 4.055, 6.389], [-5.62, 4.867, 5.5], [-4.213, 7.304, 5.5], [1.414, 7.304, 5.5], [-2.807, 4.867, 5.5], [-1.4, 7.304, 5.5], [-1.4, 2.43, 5.5], [0.007, 4.867, 5.5], [-2.807, 9.74, 5.5], [1.414, 2.43, 5.5], [2.821, 4.867, 5.5], [-3.86, 15.956, 17.628], [-1.959, 14.071, 17.709], [0.16, 12.278, 17.636], [-6.335, 15.015, 17.659], [-4.396, 12.878, 17.639], [-2.275, 11.06, 17.698], [-8.802, 14.061, 17.634], [-6.982, 12.085, 17.612], [0.694, 15.014, 17.565], [-5.685, 17.933, 17.611], [-3.52, 17.446, 19.85], [-1.582, 15.496, 19.857], [0.421, 13.564, 19.868], [-6.055, 16.483, 19.855], [-4.129, 14.518, 19.851], [-2.116, 12.572, 19.849], [-8.542, 15.502, 19.846], [-6.613, 13.535, 19.854], [-4.65, 11.581, 19.867], [-2.648, 9.648, 19.858], [-3.802, 15.984, 22.087], [-1.833, 14.034, 22.087], [0.137, 12.085, 22.087], [-6.335, 15.009, 22.087], [-4.365, 13.06, 22.087], [-2.396, 11.11, 22.087], [-8.867, 14.034, 22.087], [-6.897, 12.085, 22.087], [0.7, 15.009, 22.087], [-5.772, 17.933, 22.087], [-3.521, 17.446, 24.31], [-1.551, 15.496, 24.31], [0.418, 13.547, 24.31], [-6.053, 16.471, 24.31], [-4.084, 14.522, 24.31], [-2.114, 12.572, 24.31], [-8.586, 15.496, 24.31], [-6.616, 13.547, 24.31], [-4.646, 11.597, 24.31], [-2.677, 9.648, 24.31]]}, "notes_on_the_results": {"known_limit": "There is no Hubbard U, and no spin unless the metal is a magnet, so the oxide's metal ions at the cut face may be poorly described. ", "warnings": ["The ceramic itself would cleave for less than the work of adhesion, at 5.01 J/m².", "By PET-MAD's energies of known phases, these two would react, by 0.23 eV an atom. This is their contact before any new phase has grown."]}, "run_times": ["search of a film's placings with PET-MAD (120 atoms): 74 s on 16 vCPUs (AMD EPYC).", "r²SCAN+rVV10 relaxation of a slab, 5 runs (40 to 120 atoms): 38 to 414 s each on 16 vCPUs (AMD EPYC, Intel Xeon)."]}